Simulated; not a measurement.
{"fragment": "AlCp", "formula": "AlC5H5", "abbreviations": {"Cp": "cyclopentadienyl, C5H5"}, "face": "θ-CuAl₂(101)", "about": "Part of a network of reactions for the thermal atomic layer deposition of CuAl2 on itself. The slab was cut from the crystal at rev-vdW-DF2's lattice (a = 6.044, c = 4.870 Å), and is 6.3 Å thick, with its lowest 42% of atoms held and Al and Cu outermost. In rev-vdW-DF2 its surface energy is 20% above that of the lowest face that was tried, (001), at chemical potentials midway between those of the film's equilibria with its two neighbouring solids. In rev-vdW-DF2's tests of this slab with Cl, CO and an adatom, a finer k-mesh than the energies' moved an energy of adsorption by up to 0.03 eV (2.5%), a wider cell (where the site was the same) by 0.01 eV (1.1%), and more held layers by 0.11 eV (10.4%), where the percentages are of those energies' mean size. By rev-vdW-DF2's static energies this ending would take up more Al even at the film's Al-poor limit, so a lone fragment here binds to a face that would probably be partly covered. The film is taken to be this form of the crystal, though it may grow in another, or be amorphous.", "method": "Plane-wave PAW DFT. rev-vdW-DF2 made the structures and vibrations, from starts that learned potentials proposed, and r²SCAN+rVV10, optB88-vdW and RPBE are single points on those structures. optB88-vdW is close kin to rev-vdW-DF2, so their agreement shows little, and RPBE has no dispersion, so it binds large fragments too weakly. A star marks what is adsorbed. Each fragment is alone in its cell on a clean face, where a film that grows is crowded and rough. Energies are electronic, with no zero-point energy unless they say so. The slab is Al48Cu24, with its lowest 30 atoms held, in a cell of 1.41 nm² by 25 Å, with a dipole correction. Its k-mesh is 2×2 shifted for structures and 3×3 shifted for energies, which are extrapolated from a Gaussian smearing of 0.2 eV. Each energy had a search for lower electronic states. rev-vdW-DF2's also tested for a magnet, and the other methods have spin only where it found one. Free molecules and solids were relaxed in rev-vdW-DF2 too, in cells and meshes of their own, and each method has one cutoff for them and the slab. Atoms count as bonded within 1.22 times the sum of their covalent radii plus 0.1 Å, and hollows of different stacking aren't told apart. Wavenumbers are with the slab held still, so by the reduced mass the stretch of a bond to one of its atoms is too low, by up to about half where that atom is much the lighter.", "search": "The learned potential PET-MAD relaxed 112 starts, which were made by docking it at random sites. It then tried 96 changes to the lowest. Another learned potential relaxed 144 more starts. DFT relaxed 5 of the proposed structures.", "known_errors": ["Against 9 binding energies of H, O and small molecules on Ru, Rh and Ir, derived from measurements, the mean absolute error was 0.33 eV (29% of the mean size) in rev-vdW-DF2, 0.49 (43%) in r²SCAN+rVV10, 0.33 (29%) in optB88-vdW and 0.29 (25%) in RPBE. In rev-vdW-DF2, all of them were too strong. RPBE's error is mostly that of NH₃ and two alkanes, which it binds too weakly or not at all. In rev-vdW-DF2, 7 differences between them of over 0.2 eV (0.61 on average) were 25% off, and 100% had the right sign. So rev-vdW-DF2 missed our pass mark (0.2 eV and 25%, with differences under 50% off and 85% right in sign). Trends between faces are barely tested. No measured case had a halogen, a precursor or a large ligand, or was on Mo or a compound.", "In all 26 whole reactions that were checked against tabulated enthalpies (of metal halides, carbonyls and RuO₄), all four methods put the way from the gaseous precursor to the film too far uphill, by a mean 1.6 to 1.9 eV a molecule (47% to 57% of the mean size). Their spread doesn't show this error, and how it's shared among the steps is unknown.", "A random 75 early fragments were searched again, about three times as hard and from another seed. In rev-vdW-DF2 that found a state over 0.1 eV lower (3% of a mean formation energy) in 6 of them, by at most 0.8 eV. The larger ones among them had had about 50 to 65 starts on PET-MAD, where later ones have 112."], "adsorption_energy_eV": {"reaction": "AlCp(g) → Al(Cp)*", "rev-vdW-DF2": -1.64, "r²SCAN+rVV10": -2.0, "optB88-vdW": -1.56, "RPBE": -1.12, "range": "0.88 eV, 56% of their mean size (0.44 eV without RPBE)", "signs": "agree"}, "formation_energy_eV": {"reaction": "Al(solid) + 5 CH4(g) → Al(Cp)* + 7.5 H2(g)", "rev-vdW-DF2": 5.09, "r²SCAN+rVV10": 5.75, "optB88-vdW": 5.02, "RPBE": 6.1, "range": "1.08 eV, 20% of their mean size (0.73 eV without RPBE)", "signs": "agree"}, "desorption": {"about": "Whole, by detailed balance with an ideal gas, assuming that every collision sticks with no barrier, on 15 sites a nm². It may react sooner. The adsorbate's atoms vibrate harmonically on a rigid slab, with imaginary modes and those under 50 cm⁻¹ raised to that, which understates the entropy of what is loosely bound.", "°C": [200, 300, 400], "rev-vdW-DF2_zero_point_change_on_adsorbing_eV": 0.03, "free_energy_of_adsorption_at_10_Pa_eV": {"rev-vdW-DF2": [-0.44, -0.21, 0.03], "r²SCAN+rVV10": [-0.8, -0.57, -0.34], "optB88-vdW": [-0.37, -0.13, 0.1], "RPBE": [0.07, 0.31, 0.54]}, "log10_rate_constant_per_s": {"rev-vdW-DF2": [-0.8, 2.1, 4.0], "r²SCAN+rVV10": [-4.6, -1.1, 1.3], "optB88-vdW": [0.0, 2.7, 4.6], "RPBE": [4.7, 6.6, 7.9], "range": [9.3, 7.7, 6.6], "range_without_RPBE": [4.6, 3.8, 3.3]}}, "in_rev-vdW-DF2": {"bonded": "Al to 3 Al and 1 Cu", "bonds_to_the_slab_Å": {"Al1–Cu(s)": [2.53], "Al1–Al(s)": [2.86, 2.89, 3.1]}, "own_bonds_Å": {"Al1–C2": 2.31, "Al1–C4": 2.28, "C2–C4": 1.42, "Al1–C6": 2.28, "C4–C6": 1.43, "Al1–C8": 2.31, "C6–C8": 1.42, "Al1–C10": 2.34, "C2–C10": 1.42, "C8–C10": 1.42}, "bader_charge_e": 0.39, "bader_charges_e": {"Al1": 1.13, "C2": -0.2, "C4": -0.22, "C6": -0.22, "C8": -0.21, "C10": -0.18}, "work_function_eV": {"clean": 4.6, "with_it": 4.17}, "d_band_centre_of_the_bonded_atoms_when_clean_eV": -3.3, "largest_move_of_a_slab_atom_Å": 0.41, "wavenumbers_cm-1": "34 40 46 96 103 120 216 220 370 581 586 785 787 808 836 837 877 881 1003 1005 1053 1053 1117 1247 1339 1342 1419 1420 3130 3134 3145 3146 3155", "poses_and_their_eV_above_it_on_the_structures_mesh": [["Al to 3 Al and 1 Cu", 0.0], ["Al to 1 Al and 1 Cu", 0.04], ["Al to 2 Al and 1 Cu", 0.06]], "structure_Å": "Al1 0.00 0.00 1.42; C2 1.13 -0.70 3.31; H3 2.05 -1.27 3.22; C4 -0.19 -1.24 3.32; H5 -0.45 -2.29 3.25; C6 -1.11 -0.15 3.40; H7 -2.19 -0.23 3.40; C8 -0.35 1.06 3.44; H9 -0.76 2.06 3.47; C10 1.03 0.71 3.39; H11 1.86 1.41 3.36; Al(s) 0.95 -2.02 -0.73; Cu(s) 1.89 0.30 -0.24; Al(s) 0.55 2.43 -0.05; Al(s) -2.17 -1.17 -0.03"}, "run_times": ["a search for a fragment's poses with the learned potential PET-MAD (83 atoms): 705 s on 16 vCPUs (Intel Xeon).", "relaxations with a learned potential, and not DFT (83 atoms): 19 s on one shared H100.", "rev-vdW-DF2 relaxation of a slab, 6 runs (72 to 83 atoms): 53 to 1,130 s each on 16 vCPUs (AMD EPYC, Intel Xeon).", "rev-vdW-DF2 single point on a slab, with a search for lower electronic states, 4 runs (72 to 83 atoms): 18 to 548 s each on 16 vCPUs (AMD EPYC, Intel Xeon).", "r²SCAN+rVV10 single point on a slab, with a search for lower electronic states, 2 runs (72 to 83 atoms): 161 to 322 s each on 16 vCPUs (AMD EPYC, Intel Xeon).", "optB88-vdW single point on a slab, with a search for lower electronic states, 2 runs (72 to 83 atoms): 32 to 199 s each on 16 vCPUs (Intel Xeon).", "RPBE single point on a slab, with a search for lower electronic states, 2 runs (72 to 83 atoms): 27 to 63 s each on 16 vCPUs (AMD EPYC, Intel Xeon).", "rev-vdW-DF2 force constants of an adsorbate by finite differences in the DFT code, 2 runs (83 atoms): 458 to 554 s each on 16 vCPUs (AMD EPYC)."]}